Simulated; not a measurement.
{"material": "amorphous Fe₆₃P₁₅Ta₁₄Nb₈", "nominal_atomic_percent": {"Fe": 63.0, "Nb": 8.0, "P": 15.0, "Ta": 14.0}, "how_its_cells_were_made": "The learned potential PET-OMat-S 1.0 cooled 4 melts of about 100 atoms (starting temperature 2000 to 2300 K) at 22 to 25 K/ps, with its pressure corrected to DFT's, to 45% of their starting temperature, and then to 300 K in a few ps. VASP, in r²SCAN at one k-point, with collinear spin from a ferromagnetic start, then relaxed each glass's atoms and volume at 0 K. So fast a quench leaves more disorder than a real glass has, and the composition may really crystallise or unmix.", "cell": "Number 4 of 4. One cell's values scatter about the glass's.", "atoms_in_the_cell": {"Fe": 64, "Nb": 8, "P": 16, "Ta": 14}, "structure": {"method": "A learned potential's quench, relaxed in r²SCAN by VASP.", "cubic_cell_side_angstrom": 11.01, "positions_angstrom": {"Fe": [[3.02, 10.5, 6.73], [1.68, 9.41, 8.93], [3.03, 1.89, 6.12], [0.73, 6.96, 7.8], [7.0, 6.1, 8.75], [4.2, 6.69, 4.72], [4.41, 6.36, 9.42], [7.87, 6.95, 1.71], [5.06, 0.12, 2.08], [5.12, 1.38, 10.86], [0.13, 5.78, 3.34], [0.1, 2.68, 2.9], [1.63, 8.83, 0.77], [2.78, 10.03, 2.74], [6.12, 4.95, 4.61], [8.74, 9.7, 3.37], [5.28, 0.87, 6.84], [1.14, 2.54, 7.78], [3.49, 2.75, 0.66], [0.25, 6.85, 1.13], [6.51, 1.54, 9.0], [4.06, 4.41, 2.95], [10.01, 0.73, 4.12], [1.76, 2.67, 10.05], [10.02, 9.13, 1.32], [4.18, 0.02, 4.66], [9.58, 3.46, 7.29], [10.32, 2.53, 0.5], [6.69, 9.1, 1.91], [9.54, 9.82, 5.73], [0.83, 8.94, 6.36], [1.96, 6.94, 9.87], [1.48, 0.06, 4.68], [8.06, 8.32, 9.08], [3.85, 1.98, 8.72], [0.62, 10.95, 2.13], [9.31, 0.44, 1.56], [7.6, 7.92, 6.83], [7.94, 5.61, 6.2], [4.29, 8.71, 1.22], [2.81, 8.8, 4.94], [3.41, 6.57, 0.71], [7.25, 1.06, 3.0], [6.08, 7.28, 10.83], [10.14, 4.97, 5.3], [8.58, 10.58, 10.41], [4.87, 4.62, 0.73], [3.5, 4.3, 5.24], [0.75, 0.31, 6.91], [8.96, 1.3, 8.94], [7.47, 0.26, 5.31], [10.01, 10.24, 8.22], [6.91, 3.95, 2.56], [9.42, 6.01, 8.03], [8.79, 6.42, 10.49], [9.75, 7.37, 5.27], [2.61, 7.26, 2.83], [9.61, 1.1, 6.51], [4.46, 10.47, 8.62], [6.82, 3.8, 7.15], [5.27, 9.15, 6.12], [8.4, 5.51, 3.75], [5.68, 8.29, 8.47], [4.68, 8.75, 3.52]], "Nb": [[3.19, 7.87, 7.49], [2.97, 0.04, 0.09], [5.45, 3.98, 9.37], [5.51, 6.5, 2.4], [2.74, 4.76, 7.84], [9.45, 4.76, 1.43], [8.39, 3.1, 4.87], [1.64, 6.35, 5.39]], "P": [[9.59, 7.35, 2.95], [4.68, 3.38, 6.96], [7.59, 1.82, 7.02], [3.71, 8.63, 10.0], [6.36, 10.13, 3.87], [5.26, 2.46, 2.05], [8.91, 2.52, 2.48], [7.08, 5.0, 0.38], [10.58, 2.64, 9.33], [2.12, 0.6, 8.74], [1.42, 1.84, 1.14], [8.12, 8.56, 0.22], [9.84, 8.18, 7.42], [1.79, 4.29, 3.8], [0.4, 4.78, 7.14], [2.95, 4.68, 10.28]], "Ta": [[6.03, 10.06, 10.57], [7.04, 7.7, 4.46], [7.33, 10.37, 7.76], [0.13, 0.13, 10.46], [7.43, 2.17, 0.45], [0.16, 5.02, 9.84], [2.84, 1.96, 3.22], [8.37, 3.9, 9.5], [0.51, 8.75, 3.61], [5.47, 2.4, 4.59], [5.35, 6.05, 6.84], [0.57, 2.72, 5.38], [10.61, 8.18, 9.9], [1.56, 4.55, 1.37]]}}, "density": {"method": "The volume that VASP's r²SCAN gave after the learned potential's quench.", "known_error": "Against 31 measured amorphous metals it was 3% high on average, and its root-mean-square error in a change was 9%.", "g_per_cm3": 9.14}}